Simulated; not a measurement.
{"formula": "Y3Pt2AuIn3", "space_group": "P-62m", "property": "Mössbauer parameters", "of": {"nucleus": "197Au"}, "method": {"name": "r²SCAN", "program": "dft", "known_error": "Those of linear gold(I) were 11 to 38% too small, and those of square-planar gold(III) up to 1.9 mm/s off, most of all where the measured one is near zero."}, "notes": ["Spin–orbit coupling is left out, which can move the gradients at and beside Pt, Au and In. In our tests it moved some heavy elements' by next to nothing, and Bi's in Bi₂Se₃ by over half.", "The line was fitted to shifts from −1.47 to +2.45 mm/s, so one outside that range may be further off."], "values": {"sites": {"Au": {"isomer_shift_mm_per_s": null, "quadrupole_splitting_mm_per_s": 1.62, "Vzz_1e21_V_per_m2": 15.2, "asymmetry": 0, "Vzz_axis": "along c"}}}, "structure": {"cell": {"a": 7.754, "c": 3.8}, "sites": [["Y", "3f", 0.4073, 0, 0], ["Pt", "2d", "1/3", "2/3", 0.5], ["Au", "1a", 0, 0, 0], ["In", "3g", 0.7312, 0, 0.5]], "relaxed_in": "r²SCAN", "starting_structure": "a calculated one from the Open Quantum Materials Database"}, "ground_state": {"method": "r²SCAN", "program": "dft", "energy_above_hull_meV_per_atom": 7, "magnetic_order": "none"}, "notes_on_the_results": {"notes": ["The parameters are for atoms at rest. Velocities are for the γ ray of 77.3 keV. The splitting has the sign of eQVzz, for the ground level's tabulated quadrupole moment Q of +547 mb (Stone, IAEA, INDC(NDS)-0833, 2021).", "At Au the isomer shift comes out as +4.48 mm/s.", "By Löwdin's projections in the DFT code, Au's d orbitals hold 9.57 electrons, and dxy + dx²−y² − (dxz + dyz)/2 − dz² is +0.01, with z along the axis of Vzz. These counts move charge from anions to cations, so they compare only between sites with like neighbours, and to about 0.03 electron. A positive imbalance makes Vzz more positive, but uneven p orbitals, which aren't counted, often outweigh it.", "The isomer shift is against a source in Pt, from the density at the nucleus by a straight line that is fitted to the measured shifts of 12 sites. It misses those by nearly a fifth of their range, so the shift isn't given as a value."]}, "run_times": {"this_property": ["r²SCAN single point with electric field gradients (9 atoms, 2,662 k-points): 6.5 min on 4 vCPUs (Intel Xeon).", "r²SCAN single point with electric field gradients on a coarser k-mesh as a check (9 atoms, 1,088 k-points): 29 s on 4 vCPUs (Intel Xeon).", "r²SCAN single point (9 atoms, 637 k-points): 37 s on 4 vCPUs (AMD EPYC).", "Together these used 31 vCPU-minutes."]}}